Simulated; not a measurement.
{"formula": "KYZnSe3", "space_group": "Cmcm", "property": "electric field gradients and quadrupole couplings", "method": {"name": "r²SCAN+rVV10", "program": "dft", "known_error": "In our tests on 74 crystals, 83 quadrupole couplings of various elements lay typically 10% from the measured ones, and within 25% four times in five, though small ones can be far off."}, "notes": ["The gradients are for atoms at rest. Vzz is the tensor's principal value of largest size. A coupling is the size of eQVzz/h, for the isotope's tabulated quadrupole moment Q (Stone, IAEA, INDC(NDS)-0833, 2021). A site's number counts its element's sites in the structure's order.", "The remaining notes are on the crystal's structure and ground state.", "The gap in r²SCAN+rVV10 is typically 20 to 30% too narrow, by our tests."], "values": {"sites": {"K": {"Vzz_1e21_V_per_m2": 0.077, "asymmetry": 0.23, "isotope": "39K", "quadrupole_coupling_size_MHz": 0.112, "highest_NQR_line_MHz": 0.057}, "Y": {"Vzz_1e21_V_per_m2": 4.05, "asymmetry": 0.12}, "Zn": {"Vzz_1e21_V_per_m2": -3.68, "asymmetry": 0.36, "Vzz_axis": "along c", "isotope": "67Zn", "quadrupole_coupling_size_MHz": 10.8, "highest_NQR_line_MHz": 3.18}, "Se1": {"Vzz_1e21_V_per_m2": 10.9, "asymmetry": 0.66}, "Se2": {"Vzz_1e21_V_per_m2": 15.9, "asymmetry": 0.02}}}, "structure": {"cell": {"a": 4.098, "b": 14.406, "c": 10.875}, "sites": [["K", "4c", 0, 0.2536, 0.25], ["Y", "4a", 0, 0, 0], ["Zn", "4c", 0, 0.5381, 0.25], ["Se", "4c", 0, 0.9339, 0.25], ["Se", "8f", 0, 0.3703, 0.5633]], "relaxed_in": "r²SCAN+rVV10", "starting_structure": "a calculated one from the Alexandria database"}, "ground_state": {"method": "r²SCAN+rVV10", "program": "dft", "energy_above_hull_meV_per_atom": 19, "magnetic_order": "none"}, "run_times": {"this_property": ["r²SCAN+rVV10 single point with electric field gradients (12 atoms, 144 k-points): 44 s on 4 vCPUs (Intel Xeon)."]}}